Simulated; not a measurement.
{"series": "Reduction of V(IV) with n × fluoride, at a net charge of +2 − n, to V(III), with a proton for each electron", "what_changes": "the number of ligands, n", "about": "These values are gathered from the members' own records, and the series may have further members that aren't given here. A pair of members is compared in the methods that have both. The methods disagree on it if two put it in opposite orders, each by more than any stated margin, and it's otherwise too close to tell if one is within that margin. Signs are counted likewise. A percentage is null where the mean size is within the margin. Agreement between methods doesn't show that they're right.", "quantities": [{"quantity": "standard potential against the hydrogen electrode, in V, with 12 outer waters", "methods_and_checks": ["Single points in def2-TZVPD and SMD water, with any CCSD(T) in a local approximation (DLPNO) and near its basis limit, on B3LYP-D4's structures and vibrations of the lowest forms that a learned potential proposed, at 25 °C. Any CCSD(T) has ωB97M-V's outer waters. All methods share their arrangements, which scatter by about 6 kJ/mol a solute, so small differences between members may be chance. Against 76 potentials that were measured, or follow from measured constants, ωB97M-V's values with 12 outer waters were 0.20 V off on average (34% of their mean size), with a mean error of +0.12. The other methods' average misses were: PBE0-D3(BJ) 0.19, r²SCAN-D4 0.31, CCSD(T) 0.08 (on 12). Between like-charged cases that differ only in the ion or the ligand, the 104 changes were off by 35% of their measured mean size, and 96% of the 83 of 0.2 V or more had the right sign. Within one oxidation state, the 46 changes were off by 14% of their measured mean size, and 100% of the 35 of 0.2 V or more had the right sign. The check of ωB97M-V, whose marks were 0.3 V, 50% and 85%, was passed."], "members": [{"member": "n = 1", "note": "[VOF(H₂O)₄]⁺ + H⁺ + e⁻ ⇌ [VF(OH)(H₂O)₄]⁺.", "ωB97M-V": 0.68, "PBE0-D3(BJ)": 0.59, "r²SCAN-D4": 0.12}, {"member": "n = 2", "note": "[VOF₂(H₂O)₃] + H⁺ + e⁻ ⇌ [VF₂(OH)(H₂O)₃].", "ωB97M-V": 0.67, "PBE0-D3(BJ)": 0.55, "r²SCAN-D4": 0.13}, {"member": "n = 3", "note": "[VOF₃(H₂O)]⁻ + H₂O + H⁺ + e⁻ ⇌ [VF₃(OH)(H₂O)₂]⁻.", "ωB97M-V": 0.5, "PBE0-D3(BJ)": 0.28, "r²SCAN-D4": -0.1}], "agreement": {"margin": 0.05, "all methods": {"on_each_member's_sign": {"agree": 2, "disagree": 1}, "on_each_pair's_order": {"agree": 2, "disagree": 0, "too_close_to_tell": 1}}, "PBE0-D3(BJ) against ωB97M-V": {"on_each_member's_sign": {"agree": 3, "disagree": 0}, "on_each_pair's_order": {"agree": 2, "disagree": 0, "too_close_to_tell": 1}, "mean_difference": -0.143, "mean_absolute_difference_as_percent_of_the_mean_size": 23.2, "mean_absolute_difference_in_changes_between_members_as_percent_of_their_mean_size": 72.2}, "r²SCAN-D4 against ωB97M-V": {"on_each_member's_sign": {"agree": 2, "disagree": 1}, "on_each_pair's_order": {"agree": 2, "disagree": 0, "too_close_to_tell": 1}, "mean_difference": -0.567, "mean_absolute_difference_as_percent_of_the_mean_size": 91.9, "mean_absolute_difference_in_changes_between_members_as_percent_of_their_mean_size": 33.3}}}, {"quantity": "standard potential against the hydrogen electrode, in V, with no outer waters", "methods_and_checks": ["Single points in def2-TZVPD and SMD water, with any CCSD(T) in a local approximation (DLPNO) and near its basis limit, on B3LYP-D4's structures and vibrations of the lowest forms that a learned potential proposed, at 25 °C. Each species' form was chosen by ωB97M-V, allowing for outer waters, and so needn't be its lowest without them, or in another method. Against 76 potentials that were measured, or follow from measured constants, ωB97M-V's values with no outer waters were 0.47 V off on average (83% of their mean size), with a mean error of +0.43. The other methods' average misses were: PBE0-D3(BJ) 0.36, r²SCAN-D4 0.27, LC-ωPBE-D3(BJ) 0.44, CCSD(T) 0.29 (on 12). Between like-charged cases that differ only in the ion or the ligand, the 104 changes were off by 29% of their measured mean size, and 99% of the 83 of 0.2 V or more had the right sign. Within one oxidation state, the 46 changes were off by 18% of their measured mean size, and 100% of the 35 of 0.2 V or more had the right sign. The check of ωB97M-V, whose marks were 0.3 V, 50% and 85%, was missed."], "members": [{"member": "n = 1", "note": "[VOF(H₂O)₄]⁺ + H⁺ + e⁻ ⇌ [VF(OH)(H₂O)₄]⁺.", "ωB97M-V": 0.63, "PBE0-D3(BJ)": 0.54, "r²SCAN-D4": 0.1, "LC-ωPBE-D3(BJ)": 0.6}, {"member": "n = 2", "note": "[VOF₂(H₂O)₃] + H⁺ + e⁻ ⇌ [VF₂(OH)(H₂O)₃].", "ωB97M-V": 0.54, "PBE0-D3(BJ)": 0.43, "r²SCAN-D4": -0.02, "LC-ωPBE-D3(BJ)": 0.51}, {"member": "n = 3", "note": "[VOF₃(H₂O)]⁻ + H₂O + H⁺ + e⁻ ⇌ [VF₃(OH)(H₂O)₂]⁻.", "ωB97M-V": 0.24, "PBE0-D3(BJ)": 0.05, "r²SCAN-D4": -0.37, "LC-ωPBE-D3(BJ)": 0.15}], "agreement": {"margin": 0.05, "all methods": {"on_each_member's_sign": {"agree": 1, "disagree": 1, "too_close_to_tell": 1}, "on_each_pair's_order": {"agree": 3, "disagree": 0}}, "PBE0-D3(BJ) against ωB97M-V": {"on_each_member's_sign": {"agree": 2, "disagree": 0, "too_close_to_tell": 1}, "on_each_pair's_order": {"agree": 3, "disagree": 0}, "mean_difference": -0.13, "mean_absolute_difference_as_percent_of_the_mean_size": 27.7, "mean_absolute_difference_in_changes_between_members_as_percent_of_their_mean_size": 25.6}, "r²SCAN-D4 against ωB97M-V": {"on_each_member's_sign": {"agree": 1, "disagree": 1, "too_close_to_tell": 1}, "on_each_pair's_order": {"agree": 3, "disagree": 0}, "mean_difference": -0.567, "mean_absolute_difference_as_percent_of_the_mean_size": 120.6, "mean_absolute_difference_in_changes_between_members_as_percent_of_their_mean_size": 20.5}, "LC-ωPBE-D3(BJ) against ωB97M-V": {"on_each_member's_sign": {"agree": 3, "disagree": 0}, "on_each_pair's_order": {"agree": 3, "disagree": 0}, "mean_difference": -0.05, "mean_absolute_difference_as_percent_of_the_mean_size": 10.6, "mean_absolute_difference_in_changes_between_members_as_percent_of_their_mean_size": 15.4}}}]}